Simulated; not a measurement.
{"formula": "LiPb2GaBr6", "space_group": "R3", "property": "Bader charges", "method": {"name": "r²SCAN+rVV10, with Bader's analysis of the density", "program": "our DFT code", "known_error": "In our tests on over 100 crystals, our DFT code's and VASP's mean charges of an element differed by 0.01 e in the median, and by about 0.3 e at most, in perchlorates, where our DFT code's match a calculation with all the electrons."}, "notes": ["A Bader charge is not an oxidation state: in a salt it's usually smaller, and in an alloy it also counts how the atoms share the space.", "Our own script averages the atoms' charges, and gives any maximum of the density on a bond between two like atoms of a non-metal or metalloid to those atoms.", "The values leave out spin–orbit coupling.", "The remaining notes are on the crystal's structure and ground state.", "Without spin–orbit coupling, the gap in r²SCAN+rVV10 of a halide of Tl or Pb is typically about 10% too narrow.", "With spin–orbit coupling a gap in r²SCAN+rVV10 is usually too narrow, so it needn't be nearer the real one than the gap without."], "structure": {"cell": {"a": 7.378, "c": 20.359}, "sites": [["Li", "3a", 0, 0, 0], ["Pb", "3a", 0, 0, 0.192], ["Pb", "3a", 0, 0, 0.6829], ["Ga", "3a", 0, 0, 0.4927], ["Br", "9b", 0.0076, 0.7066, 0.0873], ["Br", "9b", 0.0338, 0.3481, 0.5952]], "relaxed_in": "r²SCAN+rVV10", "starting_structure": "a calculated one from the Alexandria database"}, "values": {"mean_charges_e": {"Li": 0.91, "Pb": 1.22, "Ga": 0.66, "Br": -0.67}, "mean_basin_volumes_Å3": {"Li": 4.0, "Pb": 25.7, "Ga": 23.4, "Br": 39.5}}, "ground_state": {"method": "r²SCAN+rVV10", "program": "our DFT code", "energy_above_hull_meV_per_atom": 84, "magnetic_order": "none"}, "run_times": {"this_property": ["Our DFT code, r²SCAN+rVV10 single point with Bader charges (10 atoms, 5×5×5 k-mesh): 74 s on 4 vCPUs (Intel Xeon)."]}}